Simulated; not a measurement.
{"formula": "Y2Pt4Zn3Ga", "space_group": "P-4m2", "property": "orbital make-up of the electronic states", "method": {"name": "r²SCAN, with Löwdin's projections of the states", "program": "our DFT code", "known_error": "In our tests on 61 crystals, our DFT code and VASP agreed within 0.05 eV on a centre and 1 point on a share nine times in ten, but another choice of orbitals often changes a share by 10 to 60% of itself, and typically moves a centre by 0.1 eV, or by 0.3 for an early metal's d and 0.7 for a metal's p."}, "notes": ["Our DFT code projects the states on free atoms' orbitals, made orthogonal by Löwdin's method, and our own script averages over energy, so counts and shares are approximate.", "A shell's centre is the mean energy of the middle 80% of its filled states, over all its element's atoms, and its marks are the means around their 10% and 90% points. Its count includes its share of the bonds, so a formally empty shell has one too.", "In our tests against measurement (in arXiv:1505.05245 and arXiv:2007.11150), r²SCAN put the d states of Zn and Cd 1.6 to 3.2 eV too high.", "Energies are from the Fermi level, and states are counted down to −12 eV, or −17 for Y 4d, Zn 3d, Ga 4s and Ga 4p. A shell may have gaps between its marks, so its centre is a mean and needn't be a level. Weight in a distant band can pull a mark far out, and the centre too.", "Densities of states are of both spins, and are converged to about 5%, except beside narrow peaks and in dips. Those at the Fermi level are averaged over about 0.1 eV, so beside a steep edge they take in its tail.", "The rest of the states lies in shells that aren't named, such as most elements' outer s, or in no orbital, as between the atoms. Most metals' empty p shells aren't projected on, so their neighbours' counts and shares take in part of that weight.", "The d shell of Y is wide enough to take in part of the neighbours' states, so its weight in the filled states and at the Fermi level can be too high.", "These states are calculated without spin–orbit coupling, which would split Pt 5d."], "structure": {"cell": {"a": 4.088, "c": 10.824}, "sites": [["Y", "2g", 0, 0.5, 0.2404], ["Pt", "1a", 0, 0, 0], ["Pt", "1b", 0.5, 0.5, 0], ["Pt", "2g", 0, 0.5, 0.6396], ["Zn", "1c", 0.5, 0.5, 0.5], ["Zn", "2g", 0, 0.5, 0.8657], ["Ga", "1d", 0, 0, 0.5]], "relaxed_in": "r²SCAN", "starting_structure": "a calculated one from the Alexandria database"}, "values": {"filled_shells": {"Y 4d": {"electrons_per_atom": 2.0, "centre_eV": -2.91, "lower_mark_eV": -6.5, "upper_mark_eV": -0.3}, "Pt 5d": {"electrons_per_atom": 9.2, "centre_eV": -3.52, "lower_mark_eV": -5.6, "upper_mark_eV": -2.0}, "Zn 3d": {"electrons_per_atom": 9.9, "centre_eV": -7.43, "lower_mark_eV": -7.6, "upper_mark_eV": -6.5}, "Ga 4s": {"electrons_per_atom": 1.3, "centre_eV": -6.92, "lower_mark_eV": -9.4, "upper_mark_eV": -1.6}, "Ga 4p": {"electrons_per_atom": 2.5, "centre_eV": -3.74, "lower_mark_eV": -7.1, "upper_mark_eV": -0.5}}, "states_at_the_fermi_level_per_eV_per_atom": 0.46, "mean_states_per_eV_per_atom_in_ranges_from_the_fermi_level": {"−1.5 to 0 eV": 0.37, "−0.3 to 0 eV": 0.44, "0 to 0.3 eV": 0.47, "0 to 1.5 eV": 0.52}, "shares_at_the_fermi_level_percent": {"Y 4d": 32, "Pt 5d": 19, "Ga 4p": 13, "Ga 4s": 2, "Zn 3d": 1, "the rest": 33}, "states_at_the_fermi_level_per_eV_per_atom_of_its_element": {"Y 4d": 0.74, "Pt 5d": 0.22, "Zn 3d": 0.015, "Ga 4s": 0.088, "Ga 4p": 0.59}}, "ground_state": {"method": "r²SCAN", "program": "our DFT code", "energy_above_hull_meV_per_atom": 62, "magnetic_order": "none"}, "notes_on_the_results": {"notes": ["Within 1.5 eV of the Fermi level the density of states, per eV and atom and averaged over about 0.1 eV, is highest (0.65) at +1.10 eV. Within 1.5 eV of the Fermi level it is lowest (0.25) at −1.00 eV."]}, "run_times": {"this_property": ["Our DFT code, r²SCAN single point with density of states (10 atoms, 324 k-points, 1,536-point k-mesh for the density of states): 57 s on 16 vCPUs (Intel Xeon)."]}}